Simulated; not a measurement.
{"formula": "MgTe", "space_group": "P6_3/mmc", "property": "point defect", "of": {"defect": "Sc on Mg's site"}, "method": {"name": "r²SCAN+rVV10 supercell at one k-point, searched from several starting structures in PBEsol, corrected for its size, and set against HSE06's band edges", "program": "VASP 6.6.1, with our DFT code for the band edges and the permittivity, and pydefect 0.10.1 for the correction", "known_error": "Twenty donors' levels were 0.15 eV from measured ones on average, but the seven deeper than 0.1 eV were 0.4 off and the worst 1.4; formation energies were 0.5 eV off for Schottky and Frenkel pairs, nearly all in halides, and a like calculation of neutral oxygen vacancies was 0.8 eV off."}, "notes": ["Charges from +1 to −1 were calculated, in a supercell of 48 atoms whose images lie 10.8 Å apart. There, at one mean-value k-point, away from Γ, VASP relaxed nine defect structures with PBEsol, and then, with r²SCAN+rVV10, the best at each charge that the defect held. A relaxation stops, often at its first step in the second functional, once it is predicted to gain under 4 meV more in the first or 8 meV in the second, and that gain is counted. One that runs out of steps may have up to 50 meV left. The size correction (after Kumagai and Oba) uses a static permittivity of 16.5 to 19.9 by axis.", "Only the nearest neighbours are listed, so longer bonds may be left out.", "The remaining notes are on the crystal's structure and ground state.", "The gap in r²SCAN+rVV10 is typically 20 to 30% too narrow, by our tests.", "With spin–orbit coupling a gap in r²SCAN+rVV10 is usually too narrow, so it needn't be nearer the real one than the gap without."], "caution": "Some of these results are doubtful; see the notes after them.", "structure": {"cell": {"a": 4.191, "c": 6.839}, "sites": [["Mg", "2a", 0, 0, 0], ["Te", "2c", "1/3", "2/3", 0.25]], "relaxed_in": "r²SCAN+rVV10", "starting_structure": "a calculated one from the Open Quantum Materials Database"}, "values": {"host_band_gap_eV": 1.51, "stable_charges": [1, 0], "transition_levels": [{"charges": "+1/0", "above_valence_band_eV": 1.5, "below_conduction_band_eV": 0.01, "kind": "shallow donor"}], "formation_energy_with_fermi_level_at_valence_band_top_eV": {"+1": -1.35, "0": 0.15}, "formation_energy_with_fermi_level_in_mid_gap_eV": -0.59, "growth_for_these_energies": {"favours_the_defect": "most", "chemical_potentials_from_elements_at_0_K_eV": {"Sc": -0.76, "Mg": 0.0}, "in_equilibrium_with": ["elemental Mg", "solid Sc₅Te₆ (structure by analogy)"]}}, "ground_state": {"method": "r²SCAN+rVV10", "program": "our DFT code", "energy_above_hull_meV_per_atom": 23, "magnetic_order": "none"}, "notes_on_the_results": {"notes": ["Aligned by the mean electrostatic potential, HSE06's valence-band top lies 0.25 eV below r²SCAN+rVV10's, and its conduction-band bottom 0.09 eV below r²SCAN+rVV10's, whose gap is 1.34 eV with the supercell's settings. These values leave out spin–orbit coupling, which narrows the ground state's gap by 0.25 eV. Unless it is said below, a deep level stays put while those edges move, so its depth changes by that edge's shift.", "The level (+1/0) is shallow: no deeper state of its electron was found by a search that began in PBEsol, and a hydrogen-like model with a calculated band mass of 0.29 free-electron masses binds it by roughly 0.013 eV.", "At a charge of +1, it has 6 Te at 2.93 Å and 2 Mg at 3.47 Å, where Mg had 6 Te at 2.96 Å and 2 Mg at 3.42 Å.", "Where Sc has a partly filled d or f shell, its levels are less sure, since r²SCAN misplaces such a shell. At a charge of −1 the extra electrons spread widely from each of the search's usual starting structures that settled in PBEsol, whose conduction band lies too low. So four distorted starting structures were relaxed again at a k-point where that band lies 0.32 eV higher. None gave a settled structure with those electrons localised in the gap. A DX centre isn't ruled out.", "With the Fermi level at the valence-band top, the formation energy is 2.76 eV at a charge of −1. By these runs that charge is never stable, and in a larger cell the defect may not keep it.", "With the Fermi level less than 1.35 eV above the valence-band top its energy is below zero, so it would form until it had pushed the Fermi level back.", "The remaining notes are on the crystal's structure and ground state.", "The crystal lies 23 meV per atom above another structure of this formula, a measured one (COD 1538744) in space group P6_3mc."]}, "run_times": {"this_property": ["Our DFT code, r²SCAN single point, 2 runs (4 atoms): 4 s (144 k-points) and 6 s (486 k-points) on 4 vCPUs (AMD EPYC).", "Our DFT code, r²SCAN single point with band energies, 3 runs (4 atoms): from 3 s (144 k-points, bands at 21 k-points) to 7 s (144 k-points, bands at 65 k-points) on 4 vCPUs (AMD EPYC), summing to 15 s.", "Our DFT code, HSE06 single point with band energies (4 atoms, 196 k-points, bands at 2 k-points): 23 s on 16 vCPUs (AMD EPYC).", "Our DFT code, r²SCAN DFPT Γ-point phonons, permittivity and Born charges with their ground state (4 atoms, 196 k-points, 600-point k-mesh for the density and further k-points of its own for the field's response): 49 s on 4 vCPUs (AMD EPYC).", "pydefect, finite-size charge corrections, 15 runs: 2 to 3 s each on 4 vCPUs, summing to 34 s.", "Its runs, timed or not, include those on the perfect crystal, and any on an element, but not those behind its hull of competing phases."]}}